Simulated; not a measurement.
{"formula": "Zr2TiS4", "space_group": "C2/m", "property": "electric field gradients and quadrupole couplings", "method": {"name": "r²SCAN", "program": "dft", "known_error": "In our tests on 74 crystals, none a known magnet or with a U, 83 quadrupole couplings lay typically 10% from the measured ones, but small ones can be far off, and in four salts with nearly degenerate d orbitals Fe's Mössbauer splittings were mostly 1.6 to 3 times too large."}, "notes": ["The gradients are for atoms at rest. Vzz is the tensor's principal value of largest size. A coupling is the size of eQVzz/h, for the isotope's tabulated quadrupole moment Q (Stone, IAEA, INDC(NDS)-0833, 2021). A site's number counts its element's sites in the structure's order.", "The gradients are those of the magnetic state, whose order, uneven filling of the orbitals or slight distortion can give a site a gradient or an asymmetry that the structure's symmetry forbids. Where it makes a site's atoms differ, the largest is given. An NQR line leaves out the hyperfine field of that order, which would split it.", "The remaining notes are on the crystal's structure and ground state.", "Without a U, r²SCAN can turn an insulating sulfide or selenide with moments into a metal, as r²SCAN did GaV₄S₈ in our tests, though most such metals had no gap in HSE06 either.", "r²SCAN can give a metal moments that are too large, or that the real one lacks, and can choose the wrong order."], "caution": "Some of these results are doubtful; see the notes after them.", "structure": {"cell": {"a": 13.75, "b": 3.557, "c": 6.253, "beta": 117.35}, "sites": [["Zr", "4i", 0.2571, 0, 0.2446], ["Ti", "2a", 0, 0, 0], ["S", "4i", 0.1178, 0, 0.7939], ["S", "4i", 0.3767, 0, 0.7186]], "relaxed_in": "r²SCAN", "starting_structure": "a calculated one from the Alexandria database"}, "values": {"sites": {"Zr": {"Vzz_1e21_V_per_m2": -5.15, "asymmetry": 0.11, "isotope": "91Zr", "quadrupole_coupling_size_MHz": 21.9, "highest_NQR_line_MHz": 6.56}, "Ti": {"Vzz_1e21_V_per_m2": -4.84, "asymmetry": 0.85, "Vzz_axis": "at 18° to its shortest bond (to S)", "isotope": "49Ti", "quadrupole_coupling_size_MHz": 28.9, "highest_NQR_line_MHz": 5.71}, "S1": {"Vzz_1e21_V_per_m2": -1.73, "asymmetry": 0.29, "isotope": "33S", "quadrupole_coupling_size_MHz": 2.9, "highest_NQR_line_MHz": 1.47}, "S2": {"Vzz_1e21_V_per_m2": -2.58, "asymmetry": 0.33, "isotope": "33S", "quadrupole_coupling_size_MHz": 4.33, "highest_NQR_line_MHz": 2.21}}}, "ground_state": {"method": "r²SCAN", "program": "dft", "energy_above_hull_meV_per_atom": 54, "magnetic_order": "antiferromagnetic", "kind_of_order_is_decided_in_this_method": false}, "notes_on_the_results": {"notes": ["At Zr, S1 and S2, a coarser mesh of k-points may change the gradient by up to a quarter, or by 0.04 × 10²¹ V/m² where it is small.", "Where the asymmetry is near 1, Vzz's sign and axis say little.", "The remaining notes are on the crystal's structure and ground state.", "The magnetic order is undecided, since the lowest states are too close to rank with confidence."]}, "run_times": {"this_property": ["r²SCAN single point with electric field gradients, 2 runs (28 atoms, spin-polarised): 98 s (96 k-points) and 3.1 min (216 k-points) on 16 vCPUs (AMD EPYC)."]}}